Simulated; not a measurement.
{"formula": "KGd(CO3)F2", "space_group": "Fddd", "property": "electric field gradients and quadrupole couplings", "method": {"name": "r²SCAN", "program": "dft", "known_error": "In our tests on 74 crystals, none a known magnet or with a U, 83 quadrupole couplings lay typically 10% from the measured ones, but small ones can be far off, and in four salts with nearly degenerate d orbitals Fe's Mössbauer splittings were mostly 1.6 to 3 times too large."}, "notes": ["The gradients are for atoms at rest. Vzz is the tensor's principal value of largest size. A coupling is the size of eQVzz/h, for the isotope's tabulated quadrupole moment Q (Stone, IAEA, INDC(NDS)-0833, 2021). A site's number counts its element's sites in the structure's order.", "Spin–orbit coupling is left out, which can move the gradients at and beside Gd. In our tests it moved some heavy elements' by next to nothing, and Bi's in Bi₂Se₃ by over half.", "The gradient at Gd is less sure than the known error says: in our tests on three metals, Gd's was 0.4 to 1.6 times the measured one.", "The gradients are those of the magnetic state, whose order, uneven filling of the orbitals or slight distortion can give a site a gradient or an asymmetry that the structure's symmetry forbids. Where it makes a site's atoms differ, the largest is given. An NQR line leaves out the hyperfine field of that order, which would split it.", "The remaining notes are on the crystal's structure and ground state.", "The gap in r²SCAN is typically 20 to 30% too narrow, by our tests.", "r²SCAN can choose the wrong magnetic order, or give one to a crystal that really has none."], "caution": "Some of these results are doubtful; see the notes after them.", "structure": {"origin_choice": 2, "cell": {"a": 6.992, "b": 11.133, "c": 21.879}, "sites": [["K", "16g", 0.125, 0.125, 0.0428], ["Gd", "16f", 0.125, 0.4423, 0.125], ["C", "16g", 0.125, 0.125, 0.503], ["O", "16g", 0.125, 0.125, 0.5625], ["O", "32h", 0.035, 0.3755, 0.0255], ["F", "32h", 0.0605, 0.0197, 0.8909]], "relaxed_in": "r²SCAN", "starting_structure": "a measured one from the Crystallography Open Database"}, "values": {"sites": {"K": {"Vzz_1e21_V_per_m2": -1.93, "asymmetry": 0.5, "Vzz_axis": "at 37° to its shortest bond (to F)", "isotope": "39K", "quadrupole_coupling_size_MHz": 2.81, "highest_NQR_line_MHz": 1.46}, "Gd": {"Vzz_1e21_V_per_m2": -10.1, "asymmetry": 0.95, "isotope": "155Gd", "quadrupole_coupling_size_MHz": 311, "highest_NQR_line_MHz": 177}, "C": {"Vzz_1e21_V_per_m2": 3.1, "asymmetry": 0.09}, "O1": {"Vzz_1e21_V_per_m2": -13.1, "asymmetry": 0.97, "isotope": "17O", "quadrupole_coupling_size_MHz": 8.08, "highest_NQR_line_MHz": 2.15}, "O2": {"Vzz_1e21_V_per_m2": 12.3, "asymmetry": 0.96, "isotope": "17O", "quadrupole_coupling_size_MHz": 7.59, "highest_NQR_line_MHz": 2.02}, "F": {"Vzz_1e21_V_per_m2": 2.07, "asymmetry": 0.44}}}, "ground_state": {"method": "r²SCAN", "program": "dft", "energy_above_hull_meV_per_atom": 0, "magnetic_order": "ferromagnetic", "kind_of_order_is_decided_in_this_method": false}, "notes_on_the_results": {"notes": ["Where the asymmetry is near 1, Vzz's sign and axis say little.", "The remaining notes are on the crystal's structure and ground state.", "The magnetic order is undecided, since the lowest states are too close to rank with confidence.", "The gap depends on the order: in r²SCAN and on the same k-points, another state, with opposed spins and no net moment, has a gap that is 0.11 eV wider."]}, "run_times": {"this_property": ["r²SCAN single point with electric field gradients (32 atoms, 96 k-points, spin-polarised): 62 s on 16 vCPUs (AMD EPYC)."]}}